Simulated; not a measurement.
{"material": "amorphous Sb₃₆Ge₈Te₅₆", "nominal_atomic_percent": {"Ge": 8.0, "Sb": 36.0, "Te": 56.0}, "how_its_cells_were_made": "A learned potential (a NEP) cooled 6 melts of about 100 atoms (starting temperature 1200 K) at 0.7 to 6.3 K/ps, under 0.3 GPa, and another, PET-MAD, annealed them. VASP, in r²SCAN+rVV10 without spin, then relaxed each glass's atoms and volume at 0 K. The melts were cooled under a load, which was chosen to bring six trial glasses near their measured densities. So fast a quench leaves more disorder than a real glass has, and the composition may really crystallise or unmix.", "remarks": ["Some of these results are doubtful; see the notes after them."], "cell": "Number 1 of 5. One cell's values scatter about the glass's.", "atoms_in_the_cell": {"Ge": 8, "Sb": 36, "Te": 56}, "structure": {"method": "A learned potential's quench, last relaxed in r²SCAN+rVV10 by our DFT code.", "cubic_cell_side_angstrom": 15.106, "positions_angstrom": {"Ge": [[14.9, 6.27, 2.34], [5.4, 9.18, 7.75], [3.22, 8.6, 4.27], [11.27, 4.93, 15.1], [2.34, 1.81, 14.43], [1.12, 13.12, 9.49], [11.09, 6.32, 7.31], [11.27, 1.23, 1.9]], "Sb": [[13.56, 13.07, 11.97], [13.66, 6.69, 11.55], [7.42, 4.9, 0.45], [1.76, 4.74, 10.24], [14.16, 10.96, 6.18], [11.34, 8.28, 2.13], [6.51, 5.55, 10.15], [11.58, 14.16, 8.15], [5.22, 1.9, 8.76], [6.59, 2.37, 1.68], [8.61, 6.69, 6.27], [7.98, 9.5, 11.55], [9.31, 1.97, 9.11], [12.15, 9.3, 11.37], [7.62, 1.27, 13.99], [13.23, 12.8, 1.1], [3.65, 12.18, 5.95], [12.52, 5.04, 5.44], [4.95, 14.26, 2.75], [6.95, 0.56, 11.23], [3.91, 8.58, 11.71], [14.78, 4.31, 7.07], [4.56, 5.2, 6.34], [9.84, 9.94, 0.21], [1.19, 0.31, 6.41], [5.8, 11.25, 0.2], [0.83, 0.58, 1.35], [7.5, 13.01, 10.21], [2.41, 5.79, 12.93], [6.96, 10.34, 4.04], [4.4, 14.23, 11.89], [11.93, 1.98, 13.13], [9.86, 10.34, 7.63], [3.08, 4.72, 2.34], [13.1, 2.92, 8.98], [8.66, 14.66, 4.4]], "Te": [[6.28, 7.23, 12.64], [2.4, 1.17, 11.84], [5.77, 4.58, 3.4], [7.7, 11.8, 13.27], [0.81, 4.02, 14.54], [8.55, 14.49, 7.97], [3.49, 7.23, 1.1], [7.19, 3.55, 7.56], [7.36, 8.89, 1.17], [6.04, 0.26, 5.15], [8.63, 3.78, 13.17], [2.21, 6.16, 5.07], [11.02, 0.33, 11.03], [13.06, 6.99, 0.3], [14.76, 11.02, 8.95], [0.59, 7.92, 13.06], [7.96, 13.49, 1.88], [12.87, 3.17, 1.33], [14.48, 3.4, 11.41], [4.43, 3.37, 15.03], [6.44, 11.61, 6.71], [13.32, 10.44, 2.74], [4.11, 6.62, 8.93], [3.44, 13.9, 8.64], [3.5, 10.19, 14.03], [13.05, 10.86, 13.7], [9.66, 5.51, 2.1], [12.97, 14.78, 3.23], [12.13, 8.64, 8.13], [2.56, 9.72, 6.71], [11.61, 12.3, 5.92], [13.72, 7.39, 4.51], [0.56, 13.02, 4.9], [1.25, 12.49, 12.01], [3.18, 2.83, 6.99], [9.28, 2.16, 3.41], [10.1, 11.6, 10.51], [1.13, 8.58, 1.91], [5.87, 7.91, 4.93], [2.76, 0.87, 3.43], [10.23, 0.16, 14.7], [11.07, 1.51, 6.77], [14.62, 0.06, 8.75], [10.08, 7.84, 12.63], [14.63, 2.17, 5.1], [4.84, 3.46, 11.15], [1.03, 12.97, 0.83], [9.66, 8.97, 4.93], [0.07, 6.87, 9.19], [13.95, 0.11, 13.83], [4.16, 11.38, 3.11], [4.9, 14.31, 14.69], [8.0, 8.15, 8.61], [10.27, 11.85, 2.35], [11.0, 4.85, 9.5], [5.03, 10.59, 10.18]]}}, "density": {"method": "The volume that VASP's r²SCAN+rVV10 gave after the learned potential's quench.", "known_error": "It was about 4% under the measured density in 32 chalcogenide glasses and films.", "g_per_cm3": 5.83}, "thermal_conductivity": {"method": "Calculated by the harmonic theory of Allen and Feldman, in r²SCAN+rVV10 without spin, by our plane-wave PAW DFT code. That relaxed the cell's atoms again at its volume, to 0.003 eV/Å, and found its force constants by perturbation theory, at 300 eV and Γ. They were interpolated to 4×4×4 wavevectors. The long-ranged forces of the Born charges are left out in this cell, where the filled and empty levels at that k-point, which may be a defect's, lie within 0.5 eV, and the levels there are smeared by 0.05 eV. A mode's diffusivity sums its couplings to the others by the heat flux, and we gave that sum's delta function a Gaussian's standard deviation of 0.27 meV, which is four spacings of the lower half of the modes. The modes have Bose–Einstein statistics, and the structure is frozen at every temperature. Anharmonicity, the long free paths of sound waves, any electrons' heat and a film's interfaces are left out.", "known_error": "It usually reads low, and it failed its check on changes. For about 35 chalcogenide glasses and films at room temperature, it gave a median of about 0.75 of the measured value, and 0.6 to 1.15 for eight in ten. Most bulk selenides read about 0.7, as did Ge₂Sb₂Te₅, the best-measured film, while one laboratory's films and two Te-rich glasses mostly read high. It followed the changes among bulk Ge–Ga–Se glasses, but among like tellurides it did worse than assuming none. Other temperatures are unchecked, and many such glasses soften or crystallise below 600 K.", "at_300_k_w_per_m_k": 0.163, "along_x_y_and_z_at_300_k_w_per_m_k": [0.165, 0.158, 0.167], "by_temperature_w_per_m_k": {"100 K": 0.153, "150 K": 0.159, "200 K": 0.161, "250 K": 0.163, "300 K": 0.163, "400 K": 0.164, "500 K": 0.164, "600 K": 0.164}}, "notes_on_the_results": {"remarks": ["4 of the 6 melts showed Bragg peaks at first, and ended amorphous only when cooled again, faster.", "1 of the 6 melts ended with crystallites or stacked layers, and is left out."]}, "run_times": ["r²SCAN+rVV10 relaxation, perturbation theory and Allen–Feldman sums in our DFT code (100 atoms): 2,674 s on 16 vCPUs (AMD EPYC)."]}